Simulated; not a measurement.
{"subject": "Segregation of Sb in place of Si to the (011) twin boundary of TiSi2 (C54)", "series": ["Guests in place of Si at the (011) twin boundary of TiSi2 (C54), in which the guest changes", "Sb in place of Si at the grain boundaries of TiSi2 (C54), in which the boundary changes"], "method": "Plane-wave PAW r²SCAN, at a cutoff of 360 eV, with no spin–orbit coupling, zero-point energy or entropy. The periodic cell has 192 sites and one guest for every 1.13 nm² of the boundary, 11.2 Å from its images. Its size is fixed, and its second boundary, whose atoms are held, is 12.0 Å away. The learned potential PET-MAD proposed forms at the boundary from 20 starts. r²SCAN relaxed 2 of those forms, mostly the likeliest to be lowest. The perfect crystal, in a cell of 96 sites, was searched likewise. Throughout, the perfect crystal included, the guest replaces one Si atom. It may prefer another sort of site, which isn't compared here. A guest beside a vacancy wasn't tried, and a large one may lie lower there. Relaxations ran to 0.015 eV/Å, looser than the program's default, on 4 k-points with a Gaussian smearing of 0.25 eV. Each energy is a single point on 22 k-points, at a smearing of 0.15 eV, with a search for lower electronic states, extrapolated to no smearing. In those the program solves a few k-points and interpolates to the rest, which isn't its default, and the search's trials take a coarser mesh. The other cells' meshes are about as dense. The other methods are such single points on r²SCAN's lowest structures, scaled to their own volume of TiSi2: PBEsol (330 eV, lengths × 0.996) and RPBE (330 eV, lengths × 1.0114). Neighbours are an element's atoms up to 1.25 times as far as its nearest. A segregation energy is a form's energy less that of the guest's lowest form in the perfect crystal, so a negative one means that the boundary binds it. Whether the guest would dissolve or precipitate isn't tested.", "known_errors": "In our tests on 6 cases in conducting compounds, twice the area moved the lowest segregation energy by 0.03 eV on average (3% of the mean size, and at most 0.05 eV), and the change in the work of separation by 0.02 eV on average (2% of the mean size, and at most 0.03 eV). Harder searches on other potentials found a form over 0.05 eV lower, in the bulk or at the boundary, in 1 of 20 random cases, and on the faces in 1 of 20. The wider cells were of NiAl, RuAl and TiN, the searches were in those, ZrN and TaN, and neither had a silicide or an antisite.", "lab_check": "Too few measurements could be compared to pass or fail our segregation energies in conducting compounds. Against the only one, a loosely measured free energy in NiAl, r²SCAN bound the guest too strongly, by 438% of the measured size.", "clean_boundary": {"method": "r²SCAN", "crystal": "C54", "disorientation_deg": 88.03, "energy_J_m2": 0.273, "excess_volume_A": 0.12, "work_of_separation_J_m2": 3.71, "roomiest_hole_radius_A": 2.19, "roomiest_hole_radius_in_the_bulk_A": 1.74, "repeat_in_coincidence_cells": 1, "found_by": "A search of 1,394 trials on interatomic potentials, ranked by the learned PET-MAD, varied the grains' slide, the boundary's number of atoms and its repeat, at the crystal's composition. r²SCAN relaxed the lowest candidates, and this is the lowest of those that ended soundly, or the simplest that ties with it."}, "in_the_perfect_crystal": [{"form": "in place of Si", "r²SCAN": {"site_without_the_guest": {"neighbours": "5 Si at a mean 2.66 Å and 5 Ti at a mean 2.67 Å", "Voronoi_volume_A3": 13.9}, "guest_to_neighbours_A": {"Ti": [2.62, 2.62, 2.77, 2.77, 2.83], "Si": [2.68, 2.68, 2.79, 2.89, 2.9, 3.21, 3.21, 3.21, 3.21]}, "guest_Voronoi_volume_A3": 15.3, "largest_move_of_the_host_A": 0.17, "guest_Bader_charge_e": -0.59}}], "at_the_boundary": [{"form": "in place of Si, 2.0 Å from the plane", "such_places_per_nm2": 14.13, "r²SCAN": {"site_without_the_guest": {"neighbours": "5 Si at a mean 2.63 Å and 5 Ti at a mean 2.69 Å", "Voronoi_volume_A3": 14.1}, "guest_to_neighbours_A": {"Ti": [2.65, 2.67, 2.78, 2.81, 2.82], "Si": [2.69, 2.76, 2.83, 2.84, 2.86, 3.19, 3.25, 3.32]}, "guest_Voronoi_volume_A3": 16.0, "largest_move_of_the_host_A": 0.32, "guest_Bader_charge_e": -0.63, "segregation_energy_eV": -0.13}}, {"form": "in place of Si, 1.1 Å from the plane", "such_places_per_nm2": 14.13, "r²SCAN": {"site_without_the_guest": {"neighbours": "4 Si at a mean 2.55 Å and 5 Ti at a mean 2.67 Å", "Voronoi_volume_A3": 14.1}, "guest_to_neighbours_A": {"Si": [2.47, 2.65, 2.82, 2.87], "Ti": [2.59, 2.69, 2.77, 2.78, 2.88]}, "guest_Voronoi_volume_A3": 16.0, "largest_move_of_the_host_A": 0.29, "guest_Bader_charge_e": -0.72, "segregation_energy_eV": 0.34}}], "lowest_form": {"segregation_energy_eV": {"r²SCAN": -0.13, "PBEsol": -0.14, "RPBE": -0.13}, "agreement": "The methods agree on the sign. In r²SCAN, PBEsol and RPBE the boundary binds the guest. They span 0.01 eV, or 7% of the largest."}, "cohesion": {"method": "The cell is parted at the weakest cut that was found for the clean boundary (others may be as weak) by 13 Å of vacuum, with a dipole correction, and relaxed. The change in the work of separation is the guest's energy on the faces less that in its lowest form at the boundary (Rice and Wang's measure), so a positive one strengthens it and a negative one embrittles it. This is ideal brittle parting, with no plasticity, and it matters only as far as the guest gathers there. r²SCAN relaxed 3 of the potential's forms on the faces.", "lab_check": "Too few measurements could be compared to pass or fail our changes to cohesion in conducting compounds. r²SCAN had the right sign for 0 of 2 guests that mechanical tests find to strengthen NiAl's boundaries, or for 2 of 2 with the guest left where the cut finds it. No other compound was checked.", "with_the_guest_in_its_lowest_form_on_or_just_under_either_face": {"form": "in place of Si, in the outermost plane of a face that ends in Si", "r²SCAN": {"site_without_the_guest": {"neighbours": "2 Si at a mean 2.35 Å and 3 Ti at a mean 2.85 Å"}, "guest_off_that_site_A": 1.16, "guest_to_neighbours_A": {"Si": [2.79, 2.82, 3.19], "Ti": [2.82, 2.84, 2.9]}, "largest_move_of_the_host_A": 0.96, "guest_Bader_charge_e": -0.52, "change_in_work_function_eV": 0.04, "segregation_energy_eV": -1.9}, "change_in_work_of_separation_eV_per_guest": {"r²SCAN": -1.78, "PBEsol": -1.89, "RPBE": -1.76}, "at_this_coverage": {"r²SCAN": {"J_m2": -0.25, "percent_of_the_clean_work": -6.8}}, "agreement": "The methods agree on the sign. In r²SCAN, PBEsol and RPBE it lowers the work of separation of the boundary. They span 0.13 eV, or 7% of the largest."}, "with_the_guest_left_where_that_cut_finds_it": "the same form"}, "structure": {"about": "The lowest form at the boundary, relaxed in r²SCAN, in Å, from the guest outwards. The boundary is normal to z.", "cell": [[9.558, 5.923, 0.0], [-9.558, 5.923, 0.0], [0.0, 0.0, 23.911]], "atoms": "Sb 0.00 0.00 0.00; Ti -1.34 -1.06 2.03; Ti 1.17 2.12 -1.11; Si 1.37 -2.16 0.83; Si -1.30 1.19 -2.13; Ti 2.39 -0.90 -1.09; Ti -0.01 2.00 1.98; Ti -2.43 -0.88 -1.11; Si 2.50 1.08 0.78; Si -0.04 -1.89 -2.12; Si -2.54 1.02 0.84; Si -1.24 -2.94 -0.06; Si -1.25 3.00 -0.05; Si 1.16 0.13 -3.10; Si 1.11 -1.96 3.11; Si -0.04 0.05 3.95; Si 2.36 1.01 3.09; Si -2.42 1.03 3.12; Ti 3.52 -1.02 1.94; Ti 1.15 -3.86 -1.11; Si -3.63 -1.95 0.80; Si 1.15 3.98 0.79; Si 3.56 1.15 -2.05; Ti -1.23 -0.78 -4.05; Ti -3.64 2.08 -1.11; Ti -0.02 -3.99 1.96; Si -0.05 4.12 -2.05; Ti -0.03 2.18 -4.05; Si 3.60 -2.95 -0.09; Si 3.58 3.05 -0.07; Si 4.77 0.03 -0.07; Si -3.64 0.13 -3.11; Si 2.36 -2.83 -3.10; Si -4.82 0.04 -0.06; Si -2.43 -2.83 -3.11; Si 2.36 3.10 -3.10; Si -2.44 3.13 -3.11; Si -1.26 -2.94 3.96; Si -1.25 3.03 3.95; Si 1.15 3.99 3.10; Si -3.67 -1.95 3.11; Si -1.23 -4.77 -2.05; Si 1.15 -1.71 -5.00; Ti -1.28 4.90 1.95; Ti 3.55 -0.78 -4.05; Si 4.74 -1.80 -2.06; Ti 1.14 2.09 4.97; Ti 4.78 1.95 1.94; Ti -4.80 1.95 1.96; Ti -0.04 -3.76 -4.06; Si -4.82 -1.81 -2.06; Ti 2.36 -0.87 4.96; Ti -2.42 -0.88 4.97; Si 2.36 1.26 -5.00; Si -2.42 1.26 -5.01; Si -0.04 -5.88 -0.06; Si 3.53 -2.91 3.95; Si -0.04 0.24 -6.05; Si 3.53 3.01 3.94; Si 4.74 0.05 3.94; Si -1.23 1.15 5.93; Si -0.05 -1.81 5.93; Si -4.83 0.05 3.95; Si 5.93 -1.96 0.79; Ti 5.93 2.09 -1.10; Ti 1.13 -3.84 4.98; Si -3.63 -1.70 -5.01; Ti -6.05 -1.01 1.95; Si -6.00 1.14 -2.06; Ti -3.65 2.09 4.98; Ti 4.74 2.18 -4.05; Si 1.15 4.22 -5.01; Ti -4.82 2.18 -4.05; Ti -1.23 5.15 -4.05; Si 5.94 0.14 -3.10; Si -1.23 -2.72 -6.05; Si -1.22 3.21 -6.05; Si 5.91 -1.95 3.10; Si 3.55 1.15 5.92; Si 1.15 0.14 6.96; Si -0.04 -5.87 3.95; Si -0.05 4.11 5.93; Si 7.14 1.00 0.79; Ti 7.14 -0.88 -1.10; Ti -6.01 -0.78 -4.06; Si -7.20 1.01 0.79; Ti -7.20 -0.87 -1.10; Ti 2.36 -0.69 -7.00; Ti -2.41 -0.68 -7.00; Ti 1.14 2.27 -7.00; Si 3.55 -2.72 -6.05; Si 4.73 0.25 -6.05; Si -1.23 -4.77 5.93; Si 3.55 3.21 -6.05; Si -4.83 0.25 -6.05; Si 4.72 -1.81 5.92; Si 7.13 1.00 3.10; Si -4.83 -1.81 5.92; Si -3.63 0.14 6.97; Si 2.35 -2.82 6.97; Si -2.43 -2.82 6.97; Si -7.20 1.01 3.10; Si 5.92 -1.70 -5.01; Ti 1.14 -3.65 -7.00; Si 2.35 3.10 6.97; Ti 5.91 2.08 4.98; Si -2.43 3.10 6.97; Ti -1.24 -0.78 7.92; Si -0.03 -1.61 -8.03; Ti -3.64 2.28 -7.00; Ti -0.04 2.18 7.92; Si -1.24 1.35 -8.03; Si -0.04 -5.68 -6.05; Si -6.01 1.15 5.93; Ti -3.64 -3.65 -7.00; Ti 3.54 -0.78 7.92; Ti 7.13 -0.87 4.98; Ti -0.04 -3.74 7.92; Ti -7.20 -0.87 4.98; Si 7.13 1.26 -5.01; Si -7.20 1.26 -5.01; Si 3.54 1.35 -8.03; Si 1.14 0.39 -8.87; Si -8.40 0.13 -3.10; Si 1.15 -1.70 8.87; Si -0.03 4.31 -8.03; Si 5.92 0.14 6.97; Si 2.35 1.26 8.87; Si -2.43 1.26 8.87; Si -1.24 -4.57 -8.03; Si 4.75 -1.61 -8.03; Ti 4.73 2.18 7.92; Si -4.81 -1.61 -8.03; Ti -4.82 2.18 7.92; Ti -1.24 5.14 7.92; Si 2.36 -2.57 -8.87; Si -2.42 -2.57 -8.87; Si -3.64 0.39 -8.87; Si -3.63 -1.70 8.87; Si 2.36 3.35 -8.87; Si -2.42 3.35 -8.87; Si 1.15 4.22 8.87; Si -0.05 0.25 9.91; Ti -6.02 -0.78 7.92; Ti 7.14 -0.69 -7.00; Ti -7.19 -0.69 -7.00; Ti -1.27 -0.55 -10.02; Si -6.02 1.35 -8.03; Ti 0.00 2.41 -10.02; Si -1.23 -2.71 9.91; Si -1.23 3.21 9.91; Ti 0.00 -3.51 -10.02; Ti 3.51 -0.55 -10.02; Si 5.92 0.39 -8.87; Si 5.93 -1.70 8.87; Si 3.55 -2.71 9.91; Si -8.41 0.14 6.97; Si 4.73 0.25 9.91; Si 3.55 3.21 9.91; Si -4.83 0.25 9.91; Ti 2.36 -0.68 10.86; Ti -2.42 -0.68 10.86; Ti 1.14 2.27 10.87; Si 1.14 0.39 -11.18; Ti -4.78 2.41 -10.02; Ti 4.78 2.41 -10.02; Si -0.05 -5.67 9.91; Si 7.13 1.26 8.87; Si -7.20 1.26 8.87; Ti 1.14 -3.65 10.87; Ti -3.64 2.27 10.87; Si 2.36 -2.57 -11.18; Si -2.42 -2.57 -11.18; Ti -6.05 -0.55 -10.02; Si -3.64 0.39 -11.18; Si 2.36 3.35 -11.18; Si -2.42 3.35 -11.18; Si -0.03 -1.61 11.90; Ti -3.64 -3.65 10.87; Si -1.24 1.35 11.90; Si -8.41 0.39 -8.87; Si 3.54 1.35 11.90; Si -0.03 4.31 11.90; Si 5.92 0.39 -11.18; Si -1.24 -4.57 11.90; Si 4.75 -1.61 11.90; Si -4.81 -1.61 11.90; Ti 8.28 -0.55 -10.02; Ti 7.14 -0.68 10.86; Ti -7.19 -0.68 10.86; Si -6.02 1.35 11.90; Si -8.41 0.39 -11.18"}, "run_times": ["relaxations with the learned potential PET-MAD, which propose the guest's sites, 3 runs (96 to 192 atoms): 77 to 210 s each on 16 vCPUs (AMD EPYC, Intel Xeon).", "r²SCAN relaxation, 13 runs (96 to 192 atoms): 48 to 1,449 s each on 8 vCPUs (AMD EPYC, Intel Xeon).", "r²SCAN single point, with a search for lower electronic states, in the DFT code, 2 runs (96 atoms): 234 to 284 s each on 8 vCPUs (AMD EPYC).", "PBEsol stresses of the perfect crystal, for its lattice, in the DFT code (6 atoms): 76 s on 16 vCPUs (AMD EPYC).", "PBEsol single point, with a search for lower electronic states, in the DFT code, 2 runs (96 atoms): 118 to 220 s each on 8 vCPUs (AMD EPYC).", "RPBE stresses of the perfect crystal, for its lattice, in the DFT code (6 atoms): 59 s on 16 vCPUs (AMD EPYC).", "RPBE single point, with a search for lower electronic states, in the DFT code, 2 runs (96 atoms): 158 to 164 s each on 8 vCPUs (Intel Xeon).", "r²SCAN single point, with a search for lower electronic states, in the DFT code (192 atoms): 32 s on one H100.", "r²SCAN single point, with a search for lower electronic states, in the DFT code, 4 runs (192 atoms): 586 to 3,597 s each on 16 vCPUs (AMD EPYC, Intel Xeon).", "PBEsol single point, with a search for lower electronic states, in the DFT code, 2 runs (192 atoms): 18 to 24 s each on one H200.", "PBEsol single point, with a search for lower electronic states, in the DFT code, 2 runs (192 atoms): 21 to 29 s each on one H100.", "RPBE single point, with a search for lower electronic states, in the DFT code, 3 runs (192 atoms): 18 to 26 s each on one H200.", "r²SCAN single point, with a search for lower electronic states, in the DFT code (192 atoms): 49 s on one H200.", "RPBE single point, with a search for lower electronic states, in the DFT code (192 atoms): 34 s on one H100."]}